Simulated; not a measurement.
{"formula": "SrIrPt", "space_group": "Imma", "property": "Bader charges", "method": {"name": "r²SCAN, with Bader's analysis of the density", "program": "our DFT code", "known_error": "In our tests on over 100 crystals, our DFT code's and VASP's mean charges of an element differed by 0.01 e in the median, and by about 0.3 e at most, in perchlorates, where our DFT code's match a calculation with all the electrons."}, "notes": ["A Bader charge is not an oxidation state: in a salt it's usually smaller, and in an alloy it also counts how the atoms share the space.", "Our own script averages the atoms' charges, and gives any maximum of the density on a bond between two like atoms of a non-metal or metalloid to those atoms.", "Electrons between the atoms, as in an electride, count as an atom's unless the density has a maximum there.", "The values leave out spin–orbit coupling."], "caution": "The crystal's structure or ground state is in some doubt; see the notes after the results.", "values": {"mean_charges_e": {"Sr": 1.35, "Ir": -0.63, "Pt": -0.72}, "mean_basin_volumes_Å3": {"Sr": 16.1, "Ir": 21.0, "Pt": 21.0}}, "structure": {"cell": {"a": 5.369, "b": 5.525, "c": 7.844}, "sites": [["Sr", "4e", 0, 0.25, 0.6229], ["Ir", "4c", 0.25, 0.25, 0.25], ["Pt", "4a", 0, 0, 0]], "relaxed_in": "r²SCAN", "starting_structure": "a calculated one from the Alexandria database"}, "ground_state": {"method": "r²SCAN", "program": "our DFT code", "energy_above_hull_meV_per_atom": 23, "magnetic_order": "ferromagnetic", "kind_of_order_is_decided_in_this_method": false}, "notes_on_the_results": {"notes": ["The remaining notes are on the crystal's structure and ground state.", "The magnetic order is undecided, since the lowest states are too close to rank with confidence. DFT often gives a metal weak moments that the real one lacks, so this one's may not be real.", "The moments vanish in a run with spin–orbit coupling, so the magnetic order that is given may exist only without it."]}, "run_times": {"this_property": ["Our DFT code, r²SCAN single point with Bader charges (6 atoms, 9×9×9 k-mesh, spin-polarised): 63 s on 4 vCPUs (AMD EPYC)."]}}